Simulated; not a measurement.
{"formula": "EuHfRh2", "space_group": "P4/mmm", "property": "orbital make-up of the electronic states", "method": {"name": "r²SCAN, with Löwdin's projections of the states", "program": "our DFT code", "known_error": "In our tests on 61 crystals, our DFT code and VASP agreed within 0.05 eV on a centre and 1 point on a share nine times in ten, but another choice of orbitals often changes a share by 10 to 60% of itself, and typically moves a centre by 0.1 eV, or by 0.3 for an early metal's d and 0.7 for a metal's p."}, "notes": ["Our DFT code projects the states on free atoms' orbitals, made orthogonal by Löwdin's method, and our own script averages over energy, so counts and shares are approximate.", "A shell's centre is the mean energy of the middle 80% of its filled states, over all its element's atoms, and its marks are the means around their 10% and 90% points. Its count includes its share of the bonds, so a formally empty shell has one too.", "Energies are from the Fermi level, and states are counted down to −12 eV, or −17 for Eu 5d and Hf 5d. A shell may have gaps between its marks, so its centre is a mean and needn't be a level. Weight in a distant band can pull a mark far out, and the centre too.", "Densities of states are of both spins, and are converged to about 5%, except beside narrow peaks and in dips. Those at the Fermi level are averaged over about 0.1 eV, so beside a steep edge they take in its tail.", "The rest of the states lies in shells that aren't named, such as most elements' outer s, or in no orbital, as between the atoms. Most metals' empty p shells aren't projected on, so their neighbours' counts and shares take in part of that weight.", "The d shell of Eu is wide enough to take in part of the neighbours' states, so its weight in the filled states and at the Fermi level can be too high.", "These states are calculated without spin–orbit coupling, which would split Eu 4f and Hf 5d.", "The remaining notes are on the crystal's structure and ground state.", "r²SCAN puts Eu's filled 4f levels too high, which narrows the gap of a compound of divalent Eu or closes it, and its volume can be 5% too small.", "r²SCAN can choose the wrong magnetic order in a metal."], "caution": "The crystal's structure or ground state is in some doubt; see the notes after the results.", "values": {"filled_shells": {"Eu 5d": {"electrons_per_atom": 1.7, "centre_eV": -2.26, "lower_mark_eV": -4.2, "upper_mark_eV": -0.6}, "Eu 4f": {"electrons_per_atom": 6.8, "centre_eV": -0.4, "lower_mark_eV": -0.7, "upper_mark_eV": -0.2}, "Hf 5d": {"electrons_per_atom": 2.7, "centre_eV": -3.17, "lower_mark_eV": -4.5, "upper_mark_eV": -0.9}, "Rh 4d": {"electrons_per_atom": 8.3, "centre_eV": -2.7, "lower_mark_eV": -4.1, "upper_mark_eV": -1.4}}, "states_at_the_fermi_level_per_eV_per_atom": 0.56, "mean_states_per_eV_per_atom_in_ranges_from_the_fermi_level": {"−1.5 to 0 eV": 1.61, "−0.3 to 0 eV": 1.84, "0 to 0.3 eV": 0.57, "0 to 1.5 eV": 0.7}, "shares_at_the_fermi_level_percent": {"Eu 4f": 32, "Rh 4d": 30, "Eu 5d": 14, "Hf 5d": 13, "the rest": 12}, "states_at_the_fermi_level_per_eV_per_atom_of_its_element": {"Eu 5d": 0.3, "Eu 4f": 0.71, "Hf 5d": 0.28, "Rh 4d": 0.33}}, "structure": {"cell": {"a": 3.257, "c": 7.27}, "sites": [["Eu", "1a", 0, 0, 0], ["Hf", "1b", 0, 0, 0.5], ["Rh", "2h", 0.5, 0.5, 0.2927]], "relaxed_in": "r²SCAN", "starting_structure": "a calculated one from the Alexandria database"}, "ground_state": {"method": "r²SCAN", "program": "our DFT code", "energy_above_hull_meV_per_atom": 0, "magnetic_order": "ferromagnetic"}, "notes_on_the_results": {"notes": ["Within 1.5 eV of the Fermi level the density of states, per eV and atom and averaged over about 0.1 eV, is highest (4.76) at −0.40 eV. It stays above half of that from −0.58 to −0.18 eV. Within 1.5 eV of the Fermi level it is lowest (0.54) at +0.05 eV.", "The remaining notes are on the crystal's structure and ground state.", "Spin–orbit coupling takes the ground state's density of states at the Fermi level from 0.56 to 0.74 per eV per atom. So large a change may come from a sharp peak, and is then unreliable."]}, "run_times": {"this_property": ["Our DFT code, r²SCAN single point with density of states (4 atoms, 605 k-points, 3,600-point k-mesh for the density of states, spin-polarised): 32 s on 4 vCPUs (AMD EPYC)."]}}